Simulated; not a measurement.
{"formula": "Sr3InGa3", "space_group": "C2/m", "property": "electric field gradients and quadrupole couplings", "method": {"name": "r²SCAN", "program": "dft", "known_error": "In our tests on 74 crystals, 83 quadrupole couplings of various elements lay typically 10% from the measured ones, and within 25% four times in five, though small ones can be far off."}, "notes": ["The gradients are for atoms at rest. Vzz is the tensor's principal value of largest size. A coupling is the size of eQVzz/h, for the isotope's tabulated quadrupole moment Q (Stone, IAEA, INDC(NDS)-0833, 2021). A site's number counts its element's sites in the structure's order.", "Spin–orbit coupling is left out, which can move the gradients at and beside In. In our tests it moved some heavy elements' by next to nothing, and Bi's in Bi₂Se₃ by over half."], "caution": "Some of these results are doubtful; see the notes after them.", "values": {"sites": {"Sr1": {"Vzz_1e21_V_per_m2": 3.49, "asymmetry": 0.03, "isotope": "87Sr", "quadrupole_coupling_size_MHz": 25.8, "highest_NQR_line_MHz": 4.29}, "Sr2": {"Vzz_1e21_V_per_m2": -0.67, "asymmetry": 0.54, "isotope": "87Sr", "quadrupole_coupling_size_MHz": 4.94, "highest_NQR_line_MHz": 0.804}, "Sr3": {"Vzz_1e21_V_per_m2": 0.67, "asymmetry": 0.78, "isotope": "87Sr", "quadrupole_coupling_size_MHz": 4.93, "highest_NQR_line_MHz": 0.779}, "In": {"Vzz_1e21_V_per_m2": -2.86, "asymmetry": 0.66, "isotope": "115In", "quadrupole_coupling_size_MHz": 53.3, "highest_NQR_line_MHz": 8.57}, "Ga1": {"Vzz_1e21_V_per_m2": 1.9, "asymmetry": 0.59, "Vzz_axis": "at 30° to its shortest bond (to Ga)", "isotope": "69Ga", "quadrupole_coupling_size_MHz": 7.84, "highest_NQR_line_MHz": 4.14}, "Ga2": {"Vzz_1e21_V_per_m2": -2.64, "asymmetry": 0.87, "Vzz_axis": "at 39° to its shortest bond (to Ga)", "isotope": "69Ga", "quadrupole_coupling_size_MHz": 10.9, "highest_NQR_line_MHz": 6.09}, "Ga3": {"Vzz_1e21_V_per_m2": 2.86, "asymmetry": 0.0, "Vzz_axis": "towards a neighbouring In", "isotope": "69Ga", "quadrupole_coupling_size_MHz": 11.8, "highest_NQR_line_MHz": 5.91}}}, "structure": {"cell": {"a": 11.593, "b": 4.817, "c": 15.643, "beta": 110.87}, "sites": [["Sr", "4i", 0.033, 0, 0.3799], ["Sr", "4i", 0.1072, 0, 0.924], ["Sr", "4i", 0.245, 0, 0.2254], ["In", "4i", 0.2573, 0, 0.6047], ["Ga", "4i", 0.3754, 0, 0.4652], ["Ga", "4i", 0.4053, 0, 0.9249], ["Ga", "4i", 0.4575, 0, 0.7764]], "relaxed_in": "r²SCAN", "starting_structure": "a calculated one from the Alexandria database"}, "ground_state": {"method": "r²SCAN", "program": "dft", "energy_above_hull_meV_per_atom": 46, "magnetic_order": "none"}, "notes_on_the_results": {"notes": ["By Löwdin's projections, Ga1's p orbital along the axis of Vzz holds 0.69 electrons, and the two across it 0.76 each on average; Ga2's p orbital along the axis of Vzz holds 0.75 electrons, and the two across it 0.82 each on average; Ga3's p orbital along the axis of Vzz holds 0.73 electrons, and the two across it 0.82 each on average. These counts move charge from anions to cations, so they compare only between sites with like neighbours, and to about 0.03 electron. In our tests an imbalance of under 0.2 electron followed the gradient poorly.", "At Sr1, Sr2, Sr3 and In, a coarser mesh of k-points may change the gradient by up to a quarter, or by 0.04 × 10²¹ V/m² where it is small.", "Where the asymmetry is near 1, Vzz's sign and axis say little."]}, "run_times": {"this_property": ["r²SCAN single point with electric field gradients, 2 runs (14 atoms): 18 s (240 k-points) and 41 s (540 k-points) on 16 vCPUs (AMD EPYC).", "r²SCAN single point (14 atoms, 240 k-points): 26 s on 16 vCPUs (AMD EPYC).", "Together these used 23 vCPU-minutes."]}}